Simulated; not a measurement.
{"formula": "EuLu2O4", "space_group": "Pnma", "property": "relaxed structure and formation energy", "method": {"name": "r²SCAN", "program": "dft", "known_error": "On oxides and halides in our tests, it missed measured formation enthalpies by 0.07 eV per atom and volumes by 1% on average. Its competing phases and elements may have used any of our builds. Put on one zero, their energies agreed within 0.13 meV per atom in nine of ten, but about one magnetic run in fifty ended in another state."}, "notes": ["A learned potential took the relaxation's first steps, and DFT finished it. No distortion of lower symmetry was looked for, except any that an order of spins or orbitals brings, so the crystal may be unstable against one.", "The hull is built from a list of measured and predicted phases of these elements, in the same method. Most of those were relaxed by a learned potential and then loosely by DFT, which in a few left the potential's cell as it was.", "A label such as Lu1 counts that element's sites, in the structure's order.", "r²SCAN can make the volume of a compound of divalent Eu 5% too small.", "r²SCAN can choose the wrong magnetic order, or give one to a crystal that really has none."], "caution": "Some of these results are doubtful; see the notes after them.", "values": {"formation_energy_eV_per_atom": -3.624, "energy_above_hull_meV_per_atom": 0, "cohesive_energy_eV_per_atom": 6.8, "band_gap_eV": 0.33, "gap_is_direct": true, "least_direct_gap_eV": 0.33, "density_g_per_cm3": 9.77, "volume_Å3_per_atom": 13.75, "magnetic_order": "antiferromagnetic", "kind_of_order_is_decided_in_this_method": false, "net_moment_μB_per_formula_unit": 0.0, "dimensions_of_bonding": 3, "is_polar": false, "nearest_neighbours_Å": {"Lu–O": 2.17, "Eu–O": 2.56}, "neighbours": {"Eu": "8 O at 2.56 to 2.80 Å, 2 Lu at 3.26 and 3.28 Å and 2 Eu at 3.32 Å", "Lu1 and Lu2": "6 O at 2.17 to 2.30 Å [LuO₆ octahedron, angles 80 to 108°]", "O1 and O2": "3 Lu at 2.21 to 2.28 Å and 2 Eu at 2.56 to 2.69 Å", "O3": "3 Lu (1 at 2.26 and 2 at 2.30 Å) and 2 Eu at 2.56 Å", "O4": "3 Lu (2 at 2.17 and 1 at 2.21 Å) and 2 Eu at 2.73 and 2.80 Å"}, "shortest_distances_of_other_pairs_Å": {"Lu–Lu": 3.32}, "lowest_mixture_of_other_formulas": [{"formula": "Lu2O3", "space_group": "Ia-3", "share_of_atoms": 0.714, "formation_energy_eV_per_atom": -3.86, "structure_is_from": "the Materials Project"}, {"formula": "EuO", "space_group": "Fm-3m", "share_of_atoms": 0.286, "formation_energy_eV_per_atom": -3.03, "structure_is_from": "the Materials Project"}], "energy_above_that_mixture_meV_per_atom": -1}, "measured": ["Measured: saturation moment per atom 1 μB (powder, in a saturating field, 1.8 K, SQUID magnetization to 5 T)."], "structure": {"cell": {"a": 9.891, "b": 3.322, "c": 11.713}, "sites": [["Eu", "4c", 0.2468, 0.25, 0.151], ["Lu", "4c", 0.0749, 0.25, 0.3882], ["Lu", "4c", 0.0784, 0.25, 0.8908], ["O", "4c", 0.077, 0.25, 0.5768], ["O", "4c", 0.2899, 0.25, 0.8285], ["O", "4c", 0.3756, 0.25, 0.5209], ["O", "4c", 0.4824, 0.25, 0.2832]], "relaxed_in": "r²SCAN", "before_relaxation": {"source": "a calculated one from the Materials Project", "space_group": "Pnma", "cell": {"a": 9.815, "b": 3.297, "c": 11.609}, "sites": [["Eu", "4c", 0.2473, 0.25, 0.1512], ["Lu", "4c", 0.0745, 0.25, 0.388], ["Lu", "4c", 0.0785, 0.25, 0.8909], ["O", "4c", 0.0769, 0.25, 0.5765], ["O", "4c", 0.2901, 0.25, 0.8289], ["O", "4c", 0.376, 0.25, 0.5208], ["O", "4c", 0.4823, 0.25, 0.2833]]}}, "notes_on_the_results": {"notes": ["The lowest orders that were compared lie within 1 meV per magnetic atom of each other, so in this method the crystal would order only below about 10 K, if at all, unless other pairs of spins couple more strongly.", "Through its 8 O, Eu shares faces with 2 Eu and 2 Lu, edges with 5 Lu, and corners with 2 Eu and 8 Lu. Through its 6 O, Lu1 shares faces with 2 Eu, edges with 4 Lu, and corners with 6 Eu and 4 Lu (Lu–O–Lu 117 to 130°). Through its 6 O, Lu2 shares edges with 5 Eu and 4 Lu, and corners with 2 Eu and 4 Lu (Lu–O–Lu 117 to 130°).", "The formation energy is relative to distorted bcc Eu (antiferromagnetic in r²SCAN), hcp Lu (ferromagnetic in r²SCAN, unlike the real metal; the moments lower that metal by about 25 meV per Lu atom) and O₂ molecules.", "Another structure of this formula, one built by analogy with a form of EuY₂O₄, in space group Fd-3m, lies 18 meV per atom above the crystal.", "The relaxed crystal is itself among the listed phases, one from the Materials Project, and the Materials Project or the COD lists a sample in its space group.", "The magnetic order is undecided, since the lowest states are too close to rank with confidence.", "The gap depends on the order: in r²SCAN and on the same k-points, another state, with a net moment of 7.0 μB per formula unit, has a gap that is 0.11 eV narrower.", "The band gap is direct, at Γ. r²SCAN puts europium's filled 4f states too high, so the real gap may be much wider than r²SCAN's."]}, "run_times": {"relaxation_and_ground_state": ["The learned potential PET-OMat, first guess at the structure, which DFT may not use (28 atoms): 8 s on 4 vCPUs (Intel Xeon).", "r²SCAN single point, 5 runs (spin-polarised): from 47 s (28 atoms, 24 k-points) to 3.0 min (28 atoms, 108 k-points) on 4 vCPUs, summing to 7.7 min.", "r²SCAN single point (28 atoms, 108 k-points, spin-polarised): 35 s on 16 vCPUs (AMD EPYC).", "r²SCAN relaxation (28 atoms, 60 k-points, spin-polarised, 5 steps): 40 s on 16 vCPUs (AMD EPYC).", "r²SCAN single point, 10 runs (spin-polarised): from 18 s (28 atoms, 60 k-points, light settings) to 59 s (28 atoms, 108 k-points) on 16 vCPUs (AMD EPYC), summing to 5.2 min.", "r²SCAN single point with band energies (28 atoms, 108 k-points, bands at 84 k-points, spin-polarised): 2.2 min on 16 vCPUs (AMD EPYC).", "r²SCAN single point with band energies (28 atoms, 108 k-points, bands at 4 k-points, spin-polarised): 2.2 min on 4 vCPUs (Intel Xeon 6975P-C).", "Together these used 3.0 vCPU-hours."]}}